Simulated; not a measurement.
{"formula": "VAl8", "space_group": "I4/mmm", "property": "Bader charges", "method": {"name": "r²SCAN, with Bader's analysis of the density", "program": "our DFT code", "known_error": "In our tests on over 100 crystals, our DFT code's and VASP's mean charges of an element differed by 0.01 e in the median, and by about 0.3 e at most, in perchlorates, where our DFT code's match a calculation with all the electrons."}, "notes": ["Sites are numbered by element in the order of the structure's list, and are given only where an element's atoms differ by 0.05 e or more.", "A range is over the atoms of one site, which the magnetic order or its distortion makes unlike.", "A Bader charge is not an oxidation state: in a salt it's usually smaller, and in an alloy it also counts how the atoms share the space.", "Our own script averages the atoms' charges, and gives any maximum of the density on a bond between two like atoms of a non-metal or metalloid to those atoms.", "Electrons between the atoms, as in an electride, count as an atom's unless the density has a maximum there.", "The remaining notes are on the crystal's structure and ground state.", "r²SCAN can give a metal moments that are too large, or that the real one lacks, and can choose the wrong order."], "caution": "The crystal's structure or ground state is in some doubt; see the notes after the results.", "structure": {"cell": {"a": 8.575, "c": 3.837}, "sites": [["V", "2a", 0, 0, 0], ["Al", "8h", 0.3381, 0.3381, 0], ["Al", "8i", 0.3275, 0, 0]], "relaxed_in": "r²SCAN", "starting_structure": "a calculated one from the Open Quantum Materials Database"}, "values": {"mean_charges_e": {"V": 0.27, "Al": -0.03}, "charges_of_unlike_sites_e": {"Al1": 0.06, "Al2": {"from": -0.16, "to": -0.09}}, "mean_basin_volumes_Å3": {"V": 14.0, "Al": 15.9}}, "ground_state": {"method": "r²SCAN", "program": "our DFT code", "energy_above_hull_meV_per_atom": 91, "magnetic_order": "antiferromagnetic"}, "notes_on_the_results": {"notes": ["The remaining notes are on the crystal's structure and ground state.", "In its magnetic order, a distortion strains the crystal by up to 1.5% and shifts atoms by up to 0.03 Å, which is averaged out in the structure that is given."]}, "run_times": {"this_property": ["Our DFT code, r²SCAN single point with Bader charges (18 atoms, 324 k-points, spin-polarised): 34 s on 16 vCPUs (AMD EPYC)."]}}